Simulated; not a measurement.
{"formula": "Cs4PbNp3O12", "space_group": "Im-3m", "property": "Bader charges", "method": {"name": "r²SCAN+U (U = 1 eV on Np), with Bader's analysis of the density", "program": "our DFT code", "known_error": "In our tests on over 100 crystals, our DFT code's and VASP's mean charges of an element differed by 0.01 e in the median, and by about 0.3 e at most, in perchlorates, where our DFT code's match a calculation with all the electrons."}, "notes": ["Sites are numbered by element in the order of the structure's list, and are given only where an element's atoms differ by 0.05 e or more.", "A Bader charge is not an oxidation state: in a salt it's usually smaller, and in an alloy it also counts how the atoms share the space.", "Our own script averages the atoms' charges, and gives any maximum of the density on a bond between two like atoms of a non-metal or metalloid to those atoms.", "The values leave out spin–orbit coupling.", "The remaining notes are on the crystal's structure and ground state.", "The ground state's moments on neptunium are the spins alone, without the orbital moments that spin–orbit coupling brings. The real moments on neptunium, and their order, may be quite different, or they may vanish.", "With spin–orbit coupling a gap in r²SCAN+U is usually too narrow, so it needn't be nearer the real one than the gap without.", "r²SCAN+U can choose the wrong magnetic order, or give one to a crystal that really has none."], "caution": "The crystal's structure or ground state is in some doubt; see the notes after the results.", "structure": {"cell": {"a": 8.865}, "sites": [["Cs", "8c", 0.25, 0.25, 0.25], ["Pb", "2a", 0, 0, 0], ["Np", "6b", 0, 0.5, 0.5], ["O", "12d", 0.25, 0, 0.5], ["O", "12e", 0.285, 0, 0]], "relaxed_in": "r²SCAN+U (U = 1 eV on Np)", "starting_structure": "a calculated one from the Alexandria database"}, "values": {"mean_charges_e": {"Cs": 0.85, "Pb": 1.49, "Np": 2.81, "O": -1.11}, "charges_of_unlike_sites_e": {"O1": -1.16, "O2": -1.06}, "mean_basin_volumes_Å3": {"Cs": 28.8, "Pb": 20.7, "Np": 14.3, "O": 14.1}}, "ground_state": {"method": "r²SCAN+U", "program": "our DFT code", "energy_above_hull_meV_per_atom": 24, "magnetic_order": "antiferromagnetic"}, "notes_on_the_results": {"notes": ["The remaining notes are on the crystal's structure and ground state.", "The ground state's band edges weren't searched for again with spin–orbit coupling, so its gap with that may be too wide."]}, "run_times": {"this_property": ["Our DFT code, r²SCAN+U single point with Bader charges (40 atoms, 54 k-points, spin-polarised): 63 s on 16 vCPUs (Intel Xeon)."]}}